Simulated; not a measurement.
{"formula": "Mn2IrBr8", "space_group": "C2/m", "property": "band gap", "method": {"name": "HSE06, without phonons or spin–orbit coupling", "program": "dft", "known_error": "In our tests on 44 magnetic insulators of 3d metals, HSE06 missed the measured gap, mostly an edge of absorption, by 0.7 eV on average, and was usually too wide."}, "notes": ["The least direct gap is taken within one spin.", "HSE06 can hold up moments and open a false gap in a compound that is really a metal, as many with one d electron or a mixed valence are.", "HSE06 with spin–orbit coupling isn't set up here for magnets.", "Spin–orbit coupling, which is left out, may change this gap.", "An atomic sphere holds only a third to three quarters of a 4d or 5d ion's spin.", "Coordinates of k are in the reciprocal axes of the conventional cell.", "The remaining notes are on the crystal's structure and ground state.", "The magnetic orders were compared without spin–orbit coupling, which is strong on Ir, and can change which is lowest.", "r²SCAN+U+rVV10 can choose the wrong magnetic order, or give one to a crystal that really has none."], "caution": "The crystal's structure or ground state is in some doubt; see the notes after the results.", "values": {"band_gap_eV": 0.36, "gap_type": "indirect", "valence_top_at": "Γ", "conduction_bottom_at": "zone-boundary point k = (1, 0, 0)", "least_direct_gap_eV": 0.45, "least_direct_gap_at": "zone-boundary point k = (1, 0, 0)", "band_gap_with_spin_orbit_eV": null, "sizes_of_the_largest_moments_within_atomic_spheres_μB": {"Mn": 4.48, "Ir": 0.5}}, "structure": {"cell": {"a": 12.062, "b": 7.662, "c": 6.515, "beta": 91.35}, "sites": [["Mn", "4h", 0, 0.2682, 0.5], ["Ir", "2a", 0, 0, 0], ["Br", "4i", 0.1203, 0, 0.6928], ["Br", "4i", 0.3655, 0, 0.3512], ["Br", "8j", 0.1172, 0.228, 0.1634]], "relaxed_in": "r²SCAN+U+rVV10 (U = 1.7 eV on Mn)", "starting_structure": "a calculated one from the Alexandria database"}, "ground_state": {"method": "r²SCAN+U+rVV10", "program": "dft", "energy_above_hull_meV_per_atom": 21, "band_gap_eV": 0.0, "band_gap_with_spin_orbit_eV": 0.0, "magnetic_order": "ferrimagnetic"}, "notes_on_the_results": {"notes": ["Both edges belong to the majority spin.", "The remaining notes are on the crystal's structure and ground state.", "The ground state's Fermi level lies about 0.3 eV below a gap of about 1.7 eV, with 1 hole between them for every 11 atoms.", "The crystal comes out as a metal with its U, which suits insulators: a U favours moments, and an order of charges or orbitals that would open a gap can be missed.", "Spin–orbit coupling takes the ground state's density of states at the Fermi level from 0.25 to 0.19 per eV per atom."]}, "run_times": {"this_property": ["HSE06 single point with band energies, 3 runs (11 atoms, 48 k-points, spin-polarised): from 59 s (bands at 7 k-points) to 1.7 min (bands at 11 k-points) on 16 vCPUs (Intel Xeon), summing to 4.3 min.", "PBEsol+U single point, 2 runs (11 atoms, 8 k-points, spin-polarised): 7 to 9 s each on 4 vCPUs (Intel Xeon).", "PBEsol+U search for the lowest filling of the orbitals (11 atoms, 8 k-points, spin-polarised, light settings): 10 s on 4 vCPUs (Intel Xeon).", "Together these used 71 vCPU-minutes."]}}